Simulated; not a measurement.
{"formula": "TlCr5S8", "space_group": "C2/m", "property": "magnetic ordering temperature, exchange couplings and magnons", "method": {"name": "r²SCAN fit to collinear orders' energies, with a classical Monte Carlo", "program": "The DFT code and UppASD 6.0.2", "known_error": "On insulators in our tests, it came within a quarter of the measured ordering temperature for 8 of 17, and was mostly too high."}, "notes": ["These values belong to the calculated collinear order, which may well not be the real one, and another order would have others.", "The couplings are from the energies of collinear orders, with the relaxed crystal held. 41 runs were made, in cells of up to 42 atoms. The k-meshes have 48 to 144 points.", "The Curie–Weiss temperature is much rougher than an ordering temperature, and can have the wrong sign where couplings compete.", "A coupling's neighbours are the number of such pairs that an atom of its first site has, on average.", "With the same couplings, quantum spins S would have mean-field and Curie–Weiss temperatures (S + 1)/S times as large as these classical ones.", "For Cr, Mn, Fe and Ni, r²SCAN's couplings are about 1.2 to 2.2 times too strong (judging by Alaei et al., arXiv:2504.15764). Classical spins order too low, which partly hides that in the temperature.", "An element's sites are numbered as they come in the structure.", "The values leave out spin–orbit coupling.", "The remaining notes are on the crystal's structure and ground state.", "r²SCAN can choose the wrong magnetic order, or give one to a crystal that really has none."], "caution": "The crystal's structure or ground state is in some doubt; see the notes after the results.", "values": {"neel_temperature_K": 100, "mean_field_temperature_K": 222, "curie_weiss_temperature_K": -23, "model_keeps_the_order": null, "magnon_bandwidth_meV": null, "mean_spins_with_what_they_induce_μB": {"Cr1": 3.0, "Cr2": 3.0, "Cr3": 3.0}, "chief_couplings": [{"pair": "Cr2–Cr3", "distance_Å": 2.97, "neighbours": 1, "spins": "opposed", "J_meV": -23.0}, {"pair": "Cr2–Cr3", "distance_Å": 4.44, "neighbours": 2, "spins": "parallel", "J_meV": 3.1}, {"pair": "Cr2–Cr3", "distance_Å": 4.57, "neighbours": 2, "spins": "opposed", "J_meV": 1.3}, {"pair": "Cr2–Cr3", "distance_Å": 5.89, "neighbours": 1, "spins": "parallel", "J_meV": 0.29}, {"pair": "Cr2–Cr3", "distance_Å": 6.31, "neighbours": 1, "spins": "opposed", "J_meV": -0.36}, {"pair": "Cr2–Cr3", "distance_Å": 7.21, "neighbours": 2, "spins": "opposed", "J_meV": 0.23}, {"pair": "Cr1–Cr2", "distance_Å": 3.34, "neighbours": 4, "spins": "opposed", "J_meV": -7.7}, {"pair": "Cr1–Cr2", "distance_Å": 5.95, "neighbours": 4, "spins": "opposed", "J_meV": 0.8}, {"pair": "Cr1–Cr2", "distance_Å": 6.05, "neighbours": 2, "spins": "parallel", "J_meV": 0.47}, {"pair": "Cr1–Cr2", "distance_Å": 6.98, "neighbours": 4, "spins": "parallel", "J_meV": -1.0}, {"pair": "Cr3–Cr3", "distance_Å": 3.41, "neighbours": 2, "spins": "parallel", "J_meV": 12.1}, {"pair": "Cr3–Cr3", "distance_Å": 3.48, "neighbours": 2, "spins": "parallel", "J_meV": 9.7}, {"pair": "Cr3–Cr3", "distance_Å": 6.96, "neighbours": 2, "spins": "parallel", "J_meV": -0.9}, {"pair": "Cr1–Cr1", "distance_Å": 3.48, "neighbours": 2, "spins": "parallel", "J_meV": -2.2}, {"pair": "Cr2–Cr2", "distance_Å": 3.48, "neighbours": 2, "spins": "parallel", "J_meV": 5.3}, {"pair": "Cr2–Cr2", "distance_Å": 3.66, "neighbours": 2, "spins": "opposed", "J_meV": 2.6}, {"pair": "Cr2–Cr2", "distance_Å": 6.13, "neighbours": 2, "spins": "opposed", "J_meV": -0.9}, {"pair": "Cr2–Cr2", "distance_Å": 6.67, "neighbours": 2, "spins": "parallel", "J_meV": -3.7}, {"pair": "Cr2–Cr2", "distance_Å": 6.96, "neighbours": 2, "spins": "parallel", "J_meV": -1.9}, {"pair": "Cr1–Cr3", "distance_Å": 4.39, "neighbours": 4, "spins": "parallel", "J_meV": 0.26}]}, "measured": ["Measured: Curie-Weiss temperature -208 K (powder, magnetic susceptibility).", "Measured: Néel temperature 82 K (powder, magnetic susceptibility)."], "structure": {"cell": {"a": 17.769, "b": 3.48, "c": 8.686, "beta": 104.87}, "sites": [["Tl", "2a", 0, 0, 0], ["Cr", "2d", 0, 0.5, 0.5], ["Cr", "4i", 0.1573, 0, 0.4794], ["Cr", "4i", 0.2051, 0, 0.8326], ["S", "4i", 0.0745, 0, 0.6547], ["S", "4i", 0.2615, 0, 0.3448], ["S", "4i", 0.3292, 0, 0.0138], ["S", "4i", 0.4142, 0, 0.6737]], "relaxed_in": "r²SCAN", "starting_structure": "a calculated one from the Materials Project"}, "ground_state": {"method": "r²SCAN", "program": "dft", "energy_above_hull_meV_per_atom": 0, "magnetic_order": "antiferromagnetic"}, "notes_on_the_results": {"notes": ["They are fitted to E = −Σ J e·e over pairs of unit vectors, so a positive J favours parallel spins. There are 31 couplings, out to 7.5 Å, which take in those of longer bonds. Of the couplings, 11 are too small to tell from none, and taken as none. The fit misses the energies by 0.20 meV per spin, where those energies span 42 meV per spin.", "All of one atom's couplings add up to: Cr1 +21.5, Cr2 +35.5, Cr3 +69.0 meV. In such a sum each counts as positive where it favours this order. In the model, parallel spins lie 26 meV per spin above this order, with the structure held.", "Cooled in UppASD, the model ends in a spiral or canted state, 0.08 meV per spin below this order. That gain is 0.3% of the cooled state's energy. In that state the Cr1–Cr2 pairs at 3.34 Å that are opposed in this order have a mean cosine of −0.83, and the Cr2–Cr2 pairs at 6.67 Å that are parallel in this order have a mean cosine of +0.36. The gain is under twice what the fit misses its own energies by, so it doesn't show which state is really lower.", "In a classical Monte Carlo (UppASD) the cooled state orders at 100 K, against 222 K in mean field. That state isn't the collinear order that was calculated, but is nearly level with it and has no net moment either, so its temperatures are taken for the crystal's.", "The remaining notes are on the crystal's structure and ground state.", "Against the structure on which the magnetic orders were first compared, the lowest one's relaxation strains the crystal by up to 1.4% and shifts atoms by up to 0.09 Å.", "Without a U, the gap in r²SCAN of a compound with moments on an open d shell can be several times too narrow."]}, "run_times": {"this_property": ["r²SCAN single point, 31 runs (spin-polarised): from 32 s (14 atoms, 144 k-points) to 11 min (28 atoms, 60 k-points) on 4 vCPUs (Intel Xeon), summing to 85 min.", "r²SCAN single point, 10 runs (42 atoms, 48 k-points, spin-polarised): 62 s to 5.3 min each on 16 vCPUs (Intel Xeon), summing to 23 min.", "UppASD, classical Heisenberg Monte Carlo temperature scan with the model's ground state (10 spins and 106 couplings per cell, supercells of some thousands of spins): 44 s on 16 vCPUs (AMD EPYC).", "Together these used 12 vCPU-hours."]}}